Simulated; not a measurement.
{"formula": "Mg2IrAu", "space_group": "Fm-3m", "property": "relaxed structure and formation energy", "method": {"name": "r²SCAN", "program": "dft", "known_error": "On alloys and other crystals with few anions or none in our tests, it missed measured formation enthalpies by 0.05 eV per atom and volumes by 1.5% on average. Its competing phases and elements may have used any of our builds. Put on one zero, their energies agreed within 0.13 meV per atom in nine of ten, but about one magnetic run in fifty ended in another state."}, "notes": ["A learned potential took the relaxation's first steps, and DFT finished it. No distortion of lower symmetry was looked for, except any that an order of spins or orbitals brings, so the crystal may be unstable against one.", "The values with spin–orbit coupling rest on a further run, with no atom moved. All the others leave it out.", "The hull is built from a list of measured and predicted phases of these elements, in the same method. Most of those were relaxed by a learned potential and then loosely by DFT, which in a few left the potential's cell as it was.", "In our tests the cohesive energies of 22 transition metals missed by 0.4 eV per atom on average, and a compound carries its elements' errors in proportion.", "The states at the Fermi level are averaged over about 0.1 eV.", "The formation energy is relative to hcp Mg, fcc Ir and fcc Au.", "The relaxed crystal is itself among the listed phases, one from the Materials Project."], "values": {"formation_energy_eV_per_atom": -0.452, "energy_above_hull_meV_per_atom": 56, "cohesive_energy_eV_per_atom": 3.94, "band_gap_eV": 0.0, "states_at_fermi_level_per_eV_per_atom": 0.36, "unenhanced_sommerfeld_coefficient_mJ_per_K2_per_mol_of_atoms": 0.85, "density_g_per_cm3": 11.5, "volume_Å3_per_atom": 15.8, "magnetic_order": "none", "formation_energy_with_spin_orbit_eV_per_atom": -0.446, "band_gap_with_spin_orbit_eV": 0.0, "states_at_fermi_level_with_spin_orbit_per_eV_per_atom": 0.35, "dimensions_of_bonding": 3, "is_polar": false, "nearest_neighbours_Å": {"Mg–Au": 2.74, "Mg–Ir": 2.74}, "neighbours": {"Mg": "4 Ir at 2.74 Å, 4 Au at 2.74 Å and 6 Mg at 3.16 Å", "Ir": "8 Mg at 2.74 Å and 6 Au at 3.16 Å", "Au": "8 Mg at 2.74 Å and 6 Ir at 3.16 Å"}, "lowest_mixture_of_other_formulas": [{"formula": "MgAu", "space_group": "Pm-3m", "share_of_atoms": 0.5, "formation_energy_eV_per_atom": -0.61, "structure_is_from": "the Materials Project"}, {"formula": "MgIr", "space_group": "Cmce", "share_of_atoms": 0.5, "formation_energy_eV_per_atom": -0.401, "structure_is_from": "the Materials Project"}], "energy_above_that_mixture_meV_per_atom": 54}, "structure": {"cell": {"a": 6.323}, "sites": [["Mg", "8c", 0.25, 0.25, 0.25], ["Ir", "4a", 0, 0, 0], ["Au", "4b", 0.5, 0.5, 0.5]], "relaxed_in": "r²SCAN", "before_relaxation": {"source": "a calculated one from the Alexandria database", "space_group": "Fm-3m", "cell": {"a": 6.39}, "sites": [["Mg", "8c", 0.25, 0.25, 0.25], ["Ir", "4a", 0, 0, 0], ["Au", "4b", 0.5, 0.5, 0.5]]}}, "notes_on_the_results": {"notes": ["The crystal lies 56 meV per atom above another structure of this formula, one from Alexandria in space group P4/mmm. That structure has a formation energy of −0.508 eV per atom and 15.9 Å³ per atom, and is listed with 4 atoms in its primitive cell. On its own mesh of k-points, that structure's gap is zero in r²SCAN.", "No lower state came from starting with parallel or opposed spins."]}, "run_times": {"relaxation_and_ground_state": ["The learned potential PET-MAD, first guess at the structure, which DFT may not use (4 atoms): 10 s on 4 vCPUs (AMD EPYC).", "r²SCAN single point, 7 runs: from 3 s (4 atoms, 8×8×8 k-mesh, spin-polarised, light settings) to 20 s (8 atoms, 256 k-points, spin-polarised, light settings) on 4 vCPUs, summing to 67 s.", "r²SCAN relaxation, 2 runs (4 atoms, 4 steps): 7 s (9×9×9 k-mesh) and 14 s (15×15×15 k-mesh) on 4 vCPUs (Intel Xeon).", "r²SCAN single point with band energies (4 atoms, 9×9×9 k-mesh, bands at 132 k-points): 10 s on 4 vCPUs (Intel Xeon).", "r²SCAN single point with density of states (4 atoms, 13×13×13 k-mesh): 17 s on 4 vCPUs (Intel Xeon).", "r²SCAN+SOC single point with density of states (4 atoms, 13×13×13 k-mesh): 11 s on 16 vCPUs (Intel Xeon).", "Together these used 11 vCPU-minutes."]}}